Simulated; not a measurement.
{"formula": "C12H10CrO6", "space_group": "P2_1", "property": "orbital make-up of the electronic states", "method": {"name": "r²SCAN+rVV10, with Löwdin's projections of the states", "program": "our DFT code", "known_error": "In our tests on 61 crystals, our DFT code and VASP agreed within 0.05 eV on a centre and 1 point on a share nine times in ten, but another choice of orbitals often changes a share by 10 to 60% of itself, and typically moves a centre by 0.1 eV, or by 0.3 for an early metal's d and 0.7 for a metal's p."}, "notes": ["Our DFT code projects the states on free atoms' orbitals, made orthogonal by Löwdin's method, and our own script averages over energy, so counts and shares are approximate.", "A shell's centre is the mean energy of the middle 80% of its filled states, over all its element's atoms, and its marks are the means around their 10% and 90% points. Its count includes its share of the bonds, so a formally empty shell has one too.", "What a shell has below the lowest energy that is counted, as in the 2s bands of N, O and F, is left out, so its count can be short.", "Energies are from the valence-band top, and states are counted down to −12 eV. A shell may have gaps between its marks, so its centre is a mean and needn't be a level. Weight in a distant band can pull a mark far out, and the centre too.", "The shares of the highest filled and the lowest empty state are means over any states that are degenerate with them. Those within 0.3 eV can differ, since a flatter band nearby can outweigh that state.", "The rest of the states lies in shells that aren't named, such as most elements' outer s, or in no orbital, as between the atoms. Most metals' empty p shells aren't projected on, so their neighbours' counts and shares take in part of that weight.", "The remaining notes are on the crystal's structure and ground state.", "In a crystal of molecules, the gap in r²SCAN+rVV10 was typically 35 to 45% narrower than by G₀W₀ in our tests."], "structure": {"cell": {"a": 6.454, "b": 13.501, "c": 7.006, "beta": 104.11}, "sites": [["Cr", "2a", 0.2023, -0.0044, 0.0291], ["H", "2a", 0.0855, 0.8376, 0.5836], ["H", "2a", 0.0768, 0.7068, 0.5507], ["H", "2a", 0.1461, 0.7848, 0.3701], ["H", "2a", 0.2596, 0.1387, 0.7254], ["H", "2a", 0.351, 0.9637, 0.6588], ["H", "2a", 0.3352, 0.4332, 0.5278], ["H", "2a", 0.3369, 0.2119, 0.3621], ["H", "2a", 0.3602, 0.2072, 0.0577], ["H", "2a", 0.4631, 0.6976, 0.41], ["H", "2a", 0.5221, 0.8558, 0.9412], ["C", "2a", 0.0432, 0.5518, 0.113], ["C", "2a", 0.0746, 0.8738, 0.9867], ["C", "2a", 0.1059, 0.0131, 0.2507], ["C", "2a", 0.1582, 0.7749, 0.5274], ["C", "2a", 0.3452, 0.0917, 0.8436], ["C", "2a", 0.3565, 0.4026, 0.6774], ["C", "2a", 0.3965, 0.9937, 0.806], ["C", "2a", 0.4038, 0.1318, 0.0353], ["C", "2a", 0.4496, 0.4701, 0.8403], ["C", "2a", 0.4936, 0.9332, 0.9647], ["C", "2a", 0.494, 0.6994, 0.5698], ["C", "2a", 0.5082, 0.0717, 0.194], ["O", "2a", 0.0106, 0.2979, 0.0457], ["O", "2a", 0.0446, 0.0267, 0.3912], ["O", "2a", 0.193, 0.5916, 0.2049], ["O", "2a", 0.3033, 0.3181, 0.7043], ["O", "2a", 0.3782, 0.7726, 0.6344], ["O", "2a", 0.4336, 0.6015, 0.6182]], "relaxed_in": "r²SCAN+rVV10", "starting_structure": "a measured one from the Crystallography Open Database"}, "values": {"filled_shells": {"Cr 3d": {"electrons_per_atom": 5.2, "centre_eV": -1.32, "lower_mark_eV": -5.8, "upper_mark_eV": 0.0}, "H 1s": {"electrons_per_atom": 0.7, "centre_eV": -5.98, "lower_mark_eV": -9.7, "upper_mark_eV": -2.5}, "C 2p": {"electrons_per_atom": 2.5, "centre_eV": -5.73, "lower_mark_eV": -9.0, "upper_mark_eV": -2.4}, "O 2p": {"electrons_per_atom": 4.3, "centre_eV": -5.22, "lower_mark_eV": -8.5, "upper_mark_eV": -1.4}}, "shares_within_0.3_eV_of_the_valence_band_top_percent": {"Cr 3d": 58, "O 2p": 20, "C 2p": 20, "the rest": 2}, "shares_within_0.3_eV_of_the_conduction_band_bottom_percent": {"C 2p": 65, "O 2p": 23, "Cr 3d": 7, "the rest": 4}, "shares_of_the_highest_filled_state_percent": {"Cr 3d": 58, "O 2p": 20, "C 2p": 19, "the rest": 2}, "shares_of_the_lowest_empty_state_percent": {"C 2p": 65, "O 2p": 23, "Cr 3d": 8, "the rest": 4}}, "ground_state": {"method": "r²SCAN+rVV10", "program": "our DFT code", "energy_above_hull_meV_per_atom": 366, "magnetic_order": "none"}, "notes_on_the_results": {"notes": ["The remaining notes are on the crystal's structure and ground state.", "Its volume ends 9% smaller than in the measured structure from which it began. The calculation leaves out thermal and zero-point expansion."]}, "run_times": {"this_property": ["Our DFT code, r²SCAN+rVV10 single point with density of states (58 atoms, 48 k-points, 288-point k-mesh for the density of states): 4.8 min on 16 vCPUs (Intel Xeon)."]}}